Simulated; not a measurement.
{"formula": "CaMn2P2", "space_group": "I4/mmm", "property": "surface energy and band edges", "of": {"face": "(0 0 1)", "termination": "half a plane of Ca, with P at 1.61 Å beneath it as cut"}, "method": {"name": "r²SCAN on a slab, with HSE06 for the band edges that are marked so", "program": "dft", "known_error": "Magnets with a gap are untested, and on ten faces of other crystals ionisation energies were on average 0.8 eV too low in r²SCAN and 0.4 eV off in HSE06, and up to 1.7 and 1.1 too low."}, "notes": ["The slab was started in the crystal's magnetic order, and no other was tried at the face.", "The moments are sizes, for each element's outermost atoms, however deep those lie. Each is within a sphere whose radius is about 0.4 of its atom's shortest bond, so a change in that bond at the face changes the value by that alone.", "The cut leaves half of one plane on each side, and a face that ends in a whole plane can have very different values.", "The cut breaks 26.3 Ca–P (3.19 Å) bonds per nm², for the two new faces together.", "The slab's atoms weren't shaken in DFT, so any distortion that orders the orbitals at the face may have been missed. In our tests with a U on six faces whose ions have a choice of orbitals, shaking lowered two surface energies, by 12 and 23%.", "The slab is bare and stoichiometric. A learned potential (PET-OMat) chose its cut and starting positions, from which r²SCAN relaxed it, with its middle held. A reconstruction may have been missed.", "The remaining notes are on the crystal's structure and ground state.", "r²SCAN can choose the wrong magnetic order, or give one to a crystal that really has none."], "caution": "The crystal's structure or ground state is in some doubt; see the notes after the results.", "values": {"surface_energy_J_per_m2": 0.64, "ionisation_energy_eV": 1.92, "electron_affinity_eV": 1.73, "ionisation_energy_hse06_eV": 2.25, "electron_affinity_hse06_eV": 1.48, "gap_at_face_eV": 0.19, "tensile_surface_stress_averaged_over_directions_N_per_m": -0.2, "outer_atoms_move_out_from_slab_middle_A": {"Ca": -0.58}, "moment_within_spheres_of_topmost_atoms_μB": {"Mn": 3.54}, "their_moment_within_spheres_in_the_crystal_μB": {"Mn": 3.52}}, "structure": {"cell": {"a": 3.898, "c": 12.03}, "sites": [["Ca", "2a", 0, 0, 0], ["Mn", "4d", 0, 0.5, 0.25], ["P", "4e", 0, 0, 0.3664]], "relaxed_in": "r²SCAN", "starting_structure": "a calculated one from the Open Quantum Materials Database", "slab": {"atoms": 40, "thickness_A": 24.1, "surface_cell": {"a": 5.51, "b": 5.51, "gamma": 90.0}}}, "ground_state": {"method": "r²SCAN", "program": "dft", "energy_above_hull_meV_per_atom": 68, "magnetic_order": "antiferromagnetic"}, "notes_on_the_results": {"notes": ["The remaining notes are on the crystal's structure and ground state.", "The crystal lies 68 meV per atom above another structure of this formula, one from the Materials Project in space group P-3m1.", "Calculated moments can open a gap as narrow as this crystal's in one that is really a metal, as r²SCAN's do in TaSe₂, though a real gap may also be wider."]}, "run_times": {"this_property": ["The learned potential PET-OMat, first guess at the structure, which DFT may not use (5 atoms): 9 s on 4 vCPUs (AMD EPYC).", "The learned potential PET-OMat, screening and relaxations of candidate slabs, 3 runs (at most 96 atoms): from 33 s (1 face) to 2.6 min (13 faces) on 16 vCPUs, summing to 3.8 min.", "r²SCAN relaxation in a fixed cell, 6 runs (spin-polarised, cell with vacuum): from 48 s (30 atoms, 18 k-points, 3 steps) to 2.1 min (30 atoms, 36 k-points, 5 steps) on 16 vCPUs (Intel Xeon), summing to 7.3 min.", "r²SCAN single point, 6 runs (spin-polarised, cell with vacuum): from 37 s (20 atoms, 64 k-points) to 1.9 min (30 atoms, 32 k-points) on 16 vCPUs (Intel Xeon), summing to 7.6 min.", "r²SCAN single point, 6 runs (spin-polarised): from 22 s (10 atoms, 6×6×6 k-mesh) to 50 s (5 atoms, 416 k-points) on 4 vCPUs (Intel Xeon), summing to 3.6 min.", "r²SCAN single point with band energies, 3 runs (spin-polarised, cell with vacuum): from 2.7 min (40 atoms, 36 k-points, bands at 28 k-points) to 3.9 min (30 atoms, 32 k-points, bands at 32 k-points) on 16 vCPUs (Intel Xeon), summing to 9.4 min.", "r²SCAN single point with band energies, 2 runs (5 atoms, bands at 1 k-point, spin-polarised): 5 s (72 k-points) and 7 s (243 k-points) on 4 vCPUs (Intel Xeon).", "HSE06 single point with band energies (5 atoms, 72 k-points, bands at 5 k-points, spin-polarised): 35 s on 16 vCPUs (Intel Xeon).", "HSE06 single point (5 atoms, 72 k-points, spin-polarised): 21 s on 16 vCPUs (AMD EPYC).", "HSE06 single point, 3 runs (spin-polarised, cell with vacuum): from 90 s (20 atoms, 10 k-points) to 3.9 min (30 atoms, 9 k-points) on 16 vCPUs (Intel Xeon), summing to 6.9 min.", "Together these used 9.8 vCPU-hours.", "These runs were for 3 cuts of its faces together."]}}